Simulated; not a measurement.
{"formula": "Ce2Pt2Cd", "space_group": "P4/mbm", "property": "relaxed structure and formation energy", "method": {"name": "r²SCAN", "program": "our DFT code", "known_error": "On alloys and other crystals with few anions or none in our tests, it missed measured formation enthalpies by 0.05 eV per atom and volumes by 1.5% on average."}, "notes": ["A learned potential took the relaxation's first steps, and DFT finished it. No distortion of lower symmetry was looked for, except any that an order of spins or orbitals brings, so the crystal may be unstable against one.", "The values with spin–orbit coupling rest on a further run, with no atom moved and the spins started along c. All the others leave it out. In our tests on six compounds, our DFT code and VASP differed by 0.01 eV per atom on average in the coupling's effect on the formation energy.", "The hull is built from a list of measured and predicted phases of these elements, in the same method. Most of those were relaxed by a learned potential and then loosely by DFT, which in a few left the potential's cell as it was.", "In our tests the cohesive energies of 22 transition metals missed by 0.4 eV per atom on average, and a compound carries its elements' errors in proportion.", "The states at the Fermi level are averaged over about 0.1 eV.", "The formation energy is relative to fcc Ce, fcc Pt and hcp Cd.", "Our list of phases has no other structure of this formula, so none was compared.", "r²SCAN leaves the 4f electron of trivalent Ce at the Fermi level, which can make an insulator a metal. A partly filled 4f shell has several states in r²SCAN, and a calculation can end in one that is up to 0.1 eV per atom above the lowest.", "r²SCAN can give a metal moments that are too large, or that the real one lacks, and can choose the wrong order.", "The moment on Ce is the spin alone, without the orbital moment, which opposes the spin and is usually larger."], "caution": "Some of these results are doubtful; see the notes after them.", "values": {"formation_energy_eV_per_atom": -1.026, "energy_above_hull_meV_per_atom": 0, "cohesive_energy_eV_per_atom": 5.1, "band_gap_eV": 0.0, "states_at_fermi_level_per_eV_per_atom": 1.17, "unenhanced_sommerfeld_coefficient_mJ_per_K2_per_mol_of_atoms": 2.75, "density_g_per_cm3": 11.03, "volume_Å3_per_atom": 23.58, "magnetic_order": "antiferromagnetic", "kind_of_order_is_decided_in_this_method": false, "net_moment_μB_per_formula_unit": 0.0, "formation_energy_with_spin_orbit_eV_per_atom": -0.995, "band_gap_with_spin_orbit_eV": 0.0, "states_at_fermi_level_with_spin_orbit_per_eV_per_atom": 1.24, "dimensions_of_bonding": 3, "is_polar": false, "nearest_neighbours_Å": {"Ce–Pt": 2.91, "Pt–Cd": 3.06}, "neighbours": {"Ce": "6 Pt (2 at 2.91 and 4 at 3.07 Å), 4 Cd at 3.48 Å and 3 Ce (1 at 3.79 and 2 at 3.84 Å)", "Pt": "6 Ce (2 at 2.91 and 4 at 3.07 Å), 1 Pt at 2.93 Å and 2 Cd at 3.06 Å", "Cd": "4 Pt at 3.06 Å and 8 Ce at 3.48 Å"}, "shortest_distances_of_other_pairs_Å": {"Cd–Cd": 3.84}, "lowest_mixture_of_other_formulas": [{"formula": "CePtCd", "space_group": "Pnma", "share_of_atoms": 0.6, "formation_energy_eV_per_atom": -0.898, "structure_is_by_analogy": true}, {"formula": "CePt", "space_group": "Cmcm", "share_of_atoms": 0.4, "formation_energy_eV_per_atom": -1.208, "structure_is_from": "the Materials Project"}], "energy_above_that_mixture_meV_per_atom": -4}, "structure": {"cell": {"a": 7.837, "c": 3.839}, "sites": [["Ce", "4g", 0.1709, 0.6709, 0], ["Pt", "4h", 0.3678, 0.8678, 0.5], ["Cd", "2b", 0, 0, 0.5]], "relaxed_in": "r²SCAN", "before_relaxation": {"source": "a calculated one from the Materials Project", "space_group": "P4/mbm", "cell": {"a": 7.861, "c": 3.814}, "sites": [["Ce", "4g", 0.1713, 0.6713, 0], ["Pt", "4h", 0.3687, 0.8687, 0.5], ["Cd", "2b", 0, 0, 0.5]]}}, "notes_on_the_results": {"notes": ["The relaxed crystal is itself among the listed phases, one from the Materials Project, and the Materials Project or the COD lists a sample in its space group.", "The magnetic order is undecided, since the lowest states are too close to rank with confidence.", "In its magnetic order, a distortion shifts atoms by up to 0.01 Å, which is averaged out in the structure that is given."]}, "run_times": {"relaxation_and_ground_state": ["Our DFT code, r²SCAN single point, 7 runs (10 atoms): from 39 s (180 k-points, light settings) to 7.1 min (180 k-points, spin-polarised, light settings) on 4 vCPUs (AMD EPYC), summing to 25 min.", "Our DFT code, r²SCAN single point, 13 runs (spin-polarised): from 67 s to 25 min (both of those: 20 atoms, 96 k-points, light settings) on 16 vCPUs (AMD EPYC), summing to 56 min.", "Our DFT code, r²SCAN single point (20 atoms, 200 k-points, spin-polarised): 44 min on 32 vCPUs (Intel Xeon).", "Our DFT code, r²SCAN relaxation, 6 runs (spin-polarised): from 2.9 min (10 atoms, 160 k-points, 7 steps) to 15 min (20 atoms, 200 k-points, 3 steps) on 16 vCPUs (AMD EPYC), summing to 52 min.", "Our DFT code, r²SCAN relaxation (20 atoms, 96 k-points, spin-polarised, 6 steps): 44 min on 32 vCPUs (AMD EPYC).", "Our DFT code, r²SCAN relaxation, with its SCF unconverged (20 atoms, 96 k-points, spin-polarised): 15 min on 16 vCPUs (AMD EPYC).", "Our DFT code, r²SCAN single point, with its SCF unconverged (20 atoms, 200 k-points, spin-polarised): 26 min on 16 vCPUs (AMD EPYC).", "Our DFT code, r²SCAN single point with band energies (20 atoms, 200 k-points, bands at 91 k-points, spin-polarised): 4.2 min on 16 vCPUs (AMD EPYC).", "Our DFT code, r²SCAN single point with density of states (20 atoms, 36 k-points, 288-point k-mesh for the density of states, spin-polarised): 82 s on 16 vCPUs (AMD EPYC).", "Our DFT code, r²SCAN+SOC single point with density of states (20 atoms, 36 k-points, 288-point k-mesh for the density of states): 43 min on 16 vCPUs (AMD EPYC).", "Together these used 102 vCPU-hours."]}}